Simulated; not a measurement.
{"formula": "Ta2Ni3S8", "space_group": "Pbam", "property": "self-trapping of a carrier as a small polaron", "of": {"carrier": "electron"}, "method": {"name": "r²SCAN supercell at one k-point, searched from several distortions in PBEsol, with the carrier's self-interaction avoided by taking its energy from an orbital of the distorted, neutral cell and its forces from a run with a twentieth of it", "program": "VASP 6.6.1, with our DFT code for the permittivities", "known_error": "In 34 cases in oxides and halides, of which only three were free holes, it agreed with measurement on whether a carrier traps itself."}, "notes": ["A starting distortion around a single atom was calculated for Ni and Ta, and for no other element. The ions of Ni are kept low-spin, and the method hasn't been tested on them.", "Only a few of the crystal's bonds and sites were distorted, so a trap elsewhere isn't ruled out.", "The values leave out spin–orbit coupling."], "values": {"trapping_energy_eV": 0.0}, "structure": {"cell": {"a": 10.36, "b": 14.264, "c": 3.327}, "sites": [["Ni", "2a", 0, 0, 0], ["Ni", "4g", 0.1484, 0.2681, 0], ["Ta", "4h", 0.1888, 0.8742, 0.5], ["S", "4g", 0.015, 0.8455, 0], ["S", "4g", 0.2122, -0.0002, 0], ["S", "4h", 0.0788, 0.3604, 0.5], ["S", "4h", 0.2321, 0.7086, 0.5]], "relaxed_in": "r²SCAN", "starting_structure": "a measured one from the Crystallography Open Database"}, "ground_state": {"method": "r²SCAN", "program": "our DFT code", "energy_above_hull_meV_per_atom": 0, "magnetic_order": "none"}, "notes_on_the_results": {"notes": ["The supercell has 78 atoms, and its images lie 10.0 Å apart. In that cell, at one mean-value k-point, away from Γ, VASP relaxed four starting distortions with PBEsol, in which none bound the electron, and then the likeliest of them with r²SCAN. In r²SCAN, at that k-point, the undistorted cell's lowest empty orbital is 58% on Ni, 31% on S and 11% on Ta, counting only what lies within spheres about the atoms, which would miss much of it if it is s-like.", "No self-trapped electron was found. From the likeliest starting structure it spread too far to count as localised in both functionals, even when the forces that it exerts on the atoms were artificially increased. So the trapping energy is given as 0. A large polaron, wider than the cell, isn't ruled out.", "The remaining notes are on the crystal's structure and ground state.", "At its size, the gap in r²SCAN is typically 20 to 40% too narrow, by our tests, and can be under half the real one."]}, "run_times": {"this_property": ["Our DFT code, r²SCAN DFPT Γ-point phonons, permittivity and Born charges with their ground state (26 atoms, 60 k-points, 144-point k-mesh for the density and further k-points of its own for the field's response): 17 s on one H100 GPU.", "pydefect, finite-size charge corrections: 6 s on 4 vCPUs (AMD EPYC)."]}}